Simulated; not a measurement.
{"formula": "La3PdAg", "space_group": "C2/m", "property": "magnetic ground state among collinear orders", "method": {"name": "r²SCAN", "program": "dft", "known_error": "On metals with no moment on V to Ni or in an f shell in our tests, it told rightly whether a magnet has a net moment or is an antiferromagnet in 4 of 7, gave moments to 7 of 18 that have no magnetic order, and made weak magnets' moments several times too large. Its competing phases and elements may have used any of our builds. Put on one zero, their energies agreed within 0.13 meV per atom in nine of ten, but about one magnetic run in fifty ended in another state."}, "notes": ["The moments are spins alone, and a site's is that within a sphere whose radius is about 0.4 of its atom's shortest bond.", "A label such as La2 counts that element's sites, in the structure's order."], "caution": "Some of these results are doubtful; see the notes after them.", "structure": {"cell": {"a": 11.184, "b": 7.004, "c": 8.332, "beta": 112.05}, "sites": [["La", "4i", 0.0077, 0, 0.235], ["La", "4i", 0.3027, 0, 0.6653], ["La", "4i", 0.3072, 0, 0.1398], ["Pd", "4g", 0, 0.2996, 0], ["Ag", "4h", 0, 0.2997, 0.5]], "relaxed_in": "r²SCAN", "starting_structure": "a calculated one from the Alexandria database"}, "values": {"magnetic_order": "antiferromagnetic", "kind_of_order_is_decided_in_this_method": true, "net_moment_μB_per_formula_unit": 0.0, "site_moments_μB": {"La2": [0.15, -0.15], "La3": [0.14, -0.14]}, "list_of_orders": [{"order": "spins opposed in half of the La2–La3 pairs at 3.90 Å, none of the La3–La3 pairs at 4.12 Å, none of the La2–La3 pairs at 4.25 Å, none of the La2–La2 pairs at 4.42 Å and all of the La3–La3 pairs at 5.53 Å", "energy_meV_per_magnetic_atom": -22}, {"order": "spins opposed in half of the La3–La3 pairs at 4.12 Å and none at 5.53 Å", "energy_meV_per_magnetic_atom": -21}, {"order": "the ground state's order (spins opposed in none of the La2–La3 pairs at 3.90 Å, half of the La3–La3 pairs at 4.12 Å, half of the La2–La3 pairs at 4.25 Å, half of the La2–La2 pairs at 4.42 Å and none of the La3–La3 pairs at 5.53 Å)", "energy_meV_per_magnetic_atom": -20}, {"order": "no moments", "energy_meV_per_magnetic_atom": 0}]}, "ground_state": {"method": "r²SCAN", "program": "dft", "energy_above_hull_meV_per_atom": 55}, "notes_on_the_results": {"notes": ["By their coarse meshes of k-points, the list's energies can be several meV off.", "Spins are parallel out to 4.04 Å, and opposed in half of the La3–La3 pairs at 4.13 Å and in half of the La2–La3 pairs at 4.23 Å. The spins form (110) layers 2.3 to 3.5 Å apart, two up and two down. Only some starts reach its moments, and DFT often gives such a metal moments that the real one lacks, so this one's may not be real.", "This is the lowest state found from 14 collinear starts. The list's distances and energies, per magnetic atom, are from rougher runs with fewer k-points, on the structure relaxed from parallel spins. With the two compared states relaxed and with the full k-points, this state lies 29 meV per magnetic atom below the state without moments. The order that is lowest in the list ends 2.0 meV per magnetic atom above this one. The list leaves out further states, from −20 up. The atoms that count as magnetic here are 2/3 of the La.", "In its magnetic order, a distortion strains the crystal by up to 0.6% and shifts atoms by up to 0.03 Å, which is averaged out in the structure that is given."]}}